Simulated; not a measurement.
{"formula": "HfZr5", "space_group": "Cmmm", "property": "orbital make-up of the electronic states", "method": {"name": "r²SCAN, with Löwdin's projections of the states", "program": "our DFT code", "known_error": "In our tests on 61 crystals, our DFT code and VASP agreed within 0.05 eV on a centre and 1 point on a share nine times in ten, but another choice of orbitals often changes a share by 10 to 60% of itself, and typically moves a centre by 0.1 eV, or by 0.3 for an early metal's d and 0.7 for a metal's p."}, "notes": ["Our DFT code projects the states on free atoms' orbitals, made orthogonal by Löwdin's method, and our own script averages over energy, so counts and shares are approximate.", "A shell's centre is the mean energy of the middle 80% of its filled states, over all its element's atoms, and its marks are the means around their 10% and 90% points. Its count includes its share of the bonds, so a formally empty shell has one too.", "Energies are from the Fermi level, and states are counted down to −17 eV. A shell may have gaps between its marks, so its centre is a mean and needn't be a level. Weight in a distant band can pull a mark far out, and the centre too.", "Densities of states are of both spins, and are converged to about 5%, except beside narrow peaks and in dips. Those at the Fermi level are averaged over about 0.1 eV, so beside a steep edge they take in its tail.", "The rest of the states lies in shells that aren't named, such as most elements' outer s, or in no orbital, as between the atoms. Most metals' empty p shells aren't projected on, so their neighbours' counts and shares take in part of that weight.", "These states are calculated without spin–orbit coupling, which would split Hf 5d."], "structure": {"cell": {"a": 4.526, "b": 13.575, "c": 4.524}, "sites": [["Hf", "2a", 0, 0, 0], ["Zr", "2c", 0.5, 0, 0.5], ["Zr", "4i", 0, 0.335, 0], ["Zr", "4j", 0, 0.165, 0.5]], "relaxed_in": "r²SCAN", "starting_structure": "a calculated one from the Alexandria database"}, "values": {"filled_shells": {"Hf 5d": {"electrons_per_atom": 3.0, "centre_eV": -1.45, "lower_mark_eV": -2.7, "upper_mark_eV": -0.3}, "Zr 4d": {"electrons_per_atom": 3.1, "centre_eV": -1.41, "lower_mark_eV": -2.8, "upper_mark_eV": -0.2}}, "states_at_the_fermi_level_per_eV_per_atom": 1.43, "mean_states_per_eV_per_atom_in_ranges_from_the_fermi_level": {"−1.5 to 0 eV": 1.2, "−0.3 to 0 eV": 1.44, "0 to 0.3 eV": 1.41, "0 to 1.5 eV": 1.29}, "shares_at_the_fermi_level_percent": {"Zr 4d": 72, "Hf 5d": 13, "the rest": 15}, "states_at_the_fermi_level_per_eV_per_atom_of_its_element": {"Hf 5d": 1.08, "Zr 4d": 1.24}}, "ground_state": {"method": "r²SCAN", "program": "our DFT code", "energy_above_hull_meV_per_atom": 87, "magnetic_order": "none"}, "notes_on_the_results": {"notes": ["Within 1.5 eV of the Fermi level the density of states, per eV and atom and averaged over about 0.1 eV, is highest (1.51) at +0.40 eV. Within 1.5 eV of the Fermi level it is lowest (0.99) at −1.35 eV.", "The remaining notes are on the crystal's structure and ground state.", "Another structure of this formula, one from our own calculations in space group Pmmm, lies 87 meV per atom below the crystal."]}, "run_times": {"this_property": ["Our DFT code, r²SCAN single point with density of states (6 atoms, 8×8×8 k-mesh, 15×15×15 k-mesh for the density of states): 36 s on 16 vCPUs (Intel Xeon)."]}}